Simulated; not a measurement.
{"property": "capture of carriers at a defect's level", "host": "monoclinic HfO₂", "formula": "HfO2", "space_group": "P2_1/c", "defect": "La on a site of Hf next to W on a site of Hf", "symbol": "La_Hf–W_Hf", "level": "(+2/+1)", "method": "Every value is calculated by DFT, and not measured, in our plane-wave PAW DFT code. Each is under its method's name: the screened hybrid HSE06; DD-r²SCAN, which is r²SCAN with a share of 1/ε∞ = 0.22 of unscreened exact exchange; the middle-range hybrid HISS; or plain r²SCAN, whose gap is too narrow. The cell has 144 sites, on r²SCAN's lattice, with one mean-value k-point and smooth cutoffs centred on 510 eV (HSE06 and HISS) and 540 eV (DD-r²SCAN and r²SCAN). Each charge's start came from a search of many sites, shapes and spins in r²SCAN and HSE06, on an earlier build. HSE06 relaxed those starts. To find two states that a downhill path joins, one charge's structure is then given the other charge and relaxed. Each method relaxed both states at those spins, and followed each along the line through the minima, with closed shells kept unpolarised. Lower electronic states were searched for at both minima's structures, and not at the other points. The points take a looser SCF tolerance than the default, which moved a test's energy by under 0.2 meV. Where the carrier leaves its orbital on the defect, the difference of the two curves is extended as a straight line. Levels have Kumagai and Oba's correction (Phys. Rev. B 89, 195205), and count from that method's own band edges. The ions beyond the cell are added, as a second vibration that a point charge displaces, to the relaxation energies, Huang–Rhys factors, light, barriers and cross-sections. Cross-sections follow Alkauskas, Yan and Van de Walle (Phys. Rev. B 90, 075202), on each method's anharmonic curves. All take HSE06's electron–phonon coupling with the bands within 26 meV of the edge, uncorrected for the cell's charge, and a point charge's Sommerfeld factor at HSE06's harmonic mean mass. That analysis is by our own code. There is no spin–orbit coupling, dispersion term, vibrational entropy or narrowing of the gap by vibrations.", "lab_check": {"result": "This kind missed most of the marks that were set before it was compared with measurements. Only its levels passed. The figures are HSE06's, mostly for Si, Ge and GaN, and no gate oxide or silicon nitride was checked.", "levels": "Passed in HSE06 and DD-r²SCAN, and missed in the other two. 55 of 57 were found, and missed by 0.13 eV on average (10% of the gap), and by up to 0.67. DD-r²SCAN's missed by 0.13, HISS's by 0.18 and r²SCAN's by 0.28. Differences within a host missed by 0.14 eV, which is 90% of their mean size, though those over 0.2 eV had the right sign in 93% of pairs. The only three in oxides (Ga₂O₃ and ZnO) were all about 0.4 eV too shallow (34 to 71% of their depth). HSE06's gaps of GaN and AlN are 8% too narrow, and the other hybrids' 5 to 16% too wide. Oxides' gaps may be further off.", "relaxation_energies": "Missed. 20 were too large by 0.17 eV on average (53% of the measured mean), as an offset and not a factor, and the other hybrids' were larger still. In GaN about 0.07 eV of that comes from how the measured ones are defined. Changes within a host were good to 28%, and those over 0.1 eV had the right sign in 96% of pairs. Ten phonon energies were 37% too low, largely as they leave out the ions beyond the cell.", "light": "Missed. All 16 energies were too low, by 0.45 eV on average (17%; DD-r²SCAN's missed by 12% and HISS's by 11%) and by up to 1.3 in ZnO, though changes over 0.2 eV within a host all had the right sign. Ten widths in GaN were within 11% on average, but their order was unreliable.", "cross_sections": "Missed badly. 30 of 44 got a value. The 16 that release under three times their relaxation energy were off by a median factor of 10, and by up to 10⁵. The other 14 were off by a median factor of about 6,000, and by up to 10¹⁰ or more, nearly all too low, as were all 7 at attractive centres.", "barriers": "Missed. The cross-sections' own had a value for only 11, which missed by 0.02 eV on average, or as much as their size. Of the 16 classical barriers on the curves, 8 were under 0.1 eV, and the rest were 0.12 to 2.3 eV. So a high barrier or a small cross-section here doesn't show that the real capture is slow."}, "known_error": "A random sample, of 69 levels of 25 defects, was repeated in HSE06 in a cell about twice as large, at one k-point. In gaps over 2 eV the levels moved by 0.3% of the gap on average, the relaxation energies by 1.5% of their mean and the barriers by 5% of theirs. In narrower gaps those were 1.3%, 7% and 27%, the last mostly in a few cases. Cross-sections typically moved under twofold, but at worst by over 10⁵ (in Ge). By the later, fuller set of those repeats, about one in nine distances between the minima, and one in seven Huang–Rhys factors, moved by 10% or more. Searching 26 crossings in all coordinates changed their barriers by about 20% of their mean, and lowered 5 by over 0.1 eV. In a small cell, VASP's HSE06 repeated 172 sums of the two relaxation energies to 0.3% of their mean in the wider gaps, and to 0.5% in the narrower. In one more it ended in another electronic state, and was 55% higher. A barrier that rests on an extended curve is rough. Searching 61 defects again, with three times the random moves, found a lower state at 7 of their 183 stable charges (4%).", "definitions": "Q is the mass-weighted distance along the straight line from the higher charge's minimum (x = 0) to the lower's (x = 1). A charge's relaxation energy is its energy at the other's structure above its own minimum. Its phonon energy is from the cell's curvature along Q about that minimum, and its Huang–Rhys factor counts the phonons in its relaxation. A barrier on the curves is the least classical energy at which the two states meet, with the carrier at its band's edge. Tunnelling or a crossing off the line can make a real activation energy far lower, and a repulsive centre's field adds to it. Marcus's is (released − λ)²/4λ, for the mean relaxation energy λ, where the two are within twofold. A capture is inverted if it releases more than the final charge's relaxation energy. Light's energies are vertical ones, between the level and that band's edge. They're given where they lie in the gap and both charges keep the carrier on the defect, and don't show that it glows. A width is at half height, for a Gaussian. It takes one vibration along the line for all those in the cell, and so is narrower than they would give wherever soft and stiff ones both take part. A cross-section is for direct capture by many phonons alone, into one final structure, and is the coefficient over √(3kT/m), with the density-of-states mass. It leaves out capture through excited or hydrogen-like states, other vibrations, Auger capture and light, so a real one can be far larger. The carrier is taken to be in its band, though many oxides trap holes by themselves. A host's atom between the sites, with an empty site beside it, has sometimes just swung aside by about 1 Å, with its bonds whole. A small v is a vacancy.", "notes_with_values_in_HSE06_unless_they_name_another_method": ["In this host HSE06 traps a hole with no defect, about 0.11 eV from its band's edge. So a defect binds one only by as much as its level is deeper than that.", "Some of these results are doubtful; see the notes after them."], "band_gap_eV": {"HSE06": 5.72, "DD-r²SCAN": 6.58, "HISS": 6.58, "r²SCAN": 4.59}, "level_above_valence_band_eV": {"HSE06": 0.48, "DD-r²SCAN": 0.93, "HISS": 0.9, "r²SCAN": -0.13}, "distance_between_the_minima_u½Å": {"HSE06": 3.8, "DD-r²SCAN": 4.09, "HISS": 4.02, "r²SCAN": 3.45}, "longest_move_of_an_atom_Å": {"HSE06": 0.25, "DD-r²SCAN": 0.27, "HISS": 0.28, "r²SCAN": 0.2}, "part_of_each_relaxation_energy_from_ions_beyond_the_cell_eV": 0.28, "states": [{"charge": 2, "net_spin_μB": 1, "structure_in_HSE06": "One La lies on a 7-fold site of Hf, with 7 O at 2.30 to 2.42 Å. One W lies on a 7-fold site of Hf, with 7 O at 1.82 to 2.22 Å. Those two atoms are 3.99 Å apart.", "relaxation_is_a_rough_one_from_an_extended_curve_in": "HSE06, DD-r²SCAN and r²SCAN", "relaxation_energy_eV": {"HSE06": 1.13, "DD-r²SCAN": 1.26, "HISS": 1.33, "r²SCAN": 0.76}, "phonon_energy_meV": {"HSE06": 25, "DD-r²SCAN": 24, "HISS": 26, "r²SCAN": 20}, "Huang_Rhys_factor": {"HSE06": 38.0, "DD-r²SCAN": 45.0, "HISS": 44.0, "r²SCAN": 27.0}}, {"charge": 1, "net_spin_μB": 0, "structure_in_HSE06": "One La lies on a 7-fold site of Hf, with 7 O at 2.22 to 2.41 Å. One W lies on a 7-fold site of Hf, with 7 O at 1.82 to 2.19 Å. Those two atoms are 4.01 Å apart.", "relaxation_energy_eV": {"HSE06": 1.59, "DD-r²SCAN": 1.67, "HISS": 1.77, "r²SCAN": 1.27}, "phonon_energy_meV": {"HSE06": 27, "DD-r²SCAN": 27, "HISS": 28, "r²SCAN": 26}, "Huang_Rhys_factor": {"HSE06": 51.0, "DD-r²SCAN": 56.0, "HISS": 57.0, "r²SCAN": 41.0}}], "electron_capture": {"reaction": "La_Hf–W_Hf(+2) + e⁻ → La_Hf–W_Hf(+1)", "centre": "attractive", "energy_released_eV": {"HSE06": 5.24, "DD-r²SCAN": 5.65, "HISS": 5.68, "r²SCAN": 4.72}, "barrier_rests_on_an_extended_curve_in": "HSE06, DD-r²SCAN, HISS and r²SCAN", "Marcus's_barrier_eV": {"HSE06": "over 2.5", "DD-r²SCAN": "over 2.5", "HISS": "over 2.5", "r²SCAN": "over 2.5"}, "emitted_light_eV": {"HSE06": 3.65, "DD-r²SCAN": 3.98, "HISS": 3.91, "r²SCAN": 3.45}, "its_width_at_0_K_eV": {"HSE06": 0.6, "DD-r²SCAN": 0.6, "HISS": 0.62, "r²SCAN": 0.56}, "doubts_on_the_cross_section": "In HSE06 the capture releases over three times its relaxation energy, where one vibration gives far too little, and other routes usually take over. An attractive centre often captures much faster through its hydrogen-like states.", "direct_multiphonon_cross_section_at_300_K_cm²": {"HSE06": "under 1e-24", "DD-r²SCAN": "under 1e-24", "HISS": "under 1e-24", "r²SCAN": "under 1e-24"}, "in_HSE06": {"coupling_eV_per_u½Å": 0.024, "coupling_taken_at": "La_Hf–W_Hf(+2)", "Sommerfeld_factor_at_300_K": 21.0}}, "hole_capture": {"reaction": "La_Hf–W_Hf(+1) + h⁺ → La_Hf–W_Hf(+2)", "centre": "repulsive", "energy_released_eV": {"HSE06": 0.48, "DD-r²SCAN": 0.93, "HISS": 0.9, "r²SCAN": -0.13}, "barrier_rests_on_an_extended_curve_in": "DD-r²SCAN and r²SCAN", "barrier_on_the_curves_eV": {"DD-r²SCAN": 0.03, "HISS": 0.05}, "Marcus's_barrier_eV": {"HSE06": 0.14, "DD-r²SCAN": 0.05, "HISS": 0.07, "r²SCAN": 0.32}, "absorbed_light_that_frees_the_carrier_eV": {"HSE06": 2.07, "DD-r²SCAN": 2.6, "HISS": 2.67, "r²SCAN": 1.13}, "direct_multiphonon_cross_section_at_300_K_cm²": {"HSE06": 1.3e-19, "DD-r²SCAN": 4.5e-18, "HISS": 2e-18, "r²SCAN": 6.4e-23}, "its_range_among_the_hybrids_in_decades": 1.5, "in_HSE06": {"coupling_eV_per_u½Å": 0.012, "coupling_taken_at": "La_Hf–W_Hf(+2)", "Sommerfeld_factor_at_300_K": 0.0014, "coefficient_at_300_K_cm³_per_s": 8.4e-13, "cross_section_cm²": {"150 K": 2.5e-21, "450 K": 8.1e-19}, "its_activation_energy_near_300_K_eV": 0.13}}, "agreement_between_methods": {"the_level_lies": {"in the gap's lower half": "HSE06, DD-r²SCAN and HISS", "outside the gap": "r²SCAN"}, "the_lower_barrier_on_the_curves_is": {"the hole's": "HSE06, DD-r²SCAN, HISS and r²SCAN"}, "the_electron's_capture_is": {"inverted": "HSE06, DD-r²SCAN, HISS and r²SCAN"}, "the_hole's_capture_is": {"not inverted": "HSE06, DD-r²SCAN, HISS and r²SCAN"}, "range_of_λ_among_the_hybrids_as_percent_of_its_mean": 13}, "atoms_in_HSE06": {"orbital_that_takes_the_carrier": "By Löwdin's projections at x = 0.5 and one k-point, which can make like atoms differ, it has 37% on O10 (mostly p) and 37% on O14 (mostly p), and 8% on the half of the atoms that is furthest from the defect.", "bonds_and_near_distances_that_change_most_Å_from_+2_to_+1": ["O10–O14 2.09 → 2.40", "Hf2–O14 2.538 → 2.357", "Hf3–O14 2.219 → 2.092", "O10–La1 2.350 → 2.224", "O15–Hf2 2.095 → 2.211", "Hf1–O3 2.568 → 2.480", "Hf1–O13 2.062 → 2.129"], "columns": "atom | place at x = 0, in Å from the defect's middle | move to x = 1, in Å | moments at x = 0 and 1, in μB | Bader charges likewise", "nearest_atoms": ["La1 | -1.40 -1.41 0.20 | -0.09 0.04 0.01 | 0.04 0.00 | 2.21 2.19", "W1 | 1.40 1.41 -0.20 | 0.00 -0.02 0.00 | 0.00 0.00 | 3.22 3.22", "O1 | -0.11 0.43 -0.47 | -0.01 0.01 0.00 | 0.00 0.00 | -1.18 -1.17", "O2 | 0.30 2.76 0.43 | 0.01 0.00 -0.01 | 0.00 0.00 | -1.22 -1.22", "O3 | 2.01 0.06 1.08 | -0.01 -0.04 0.01 | 0.00 0.00 | -1.29 -1.30", "O4 | 2.87 2.38 -1.08 | 0.00 -0.01 0.00 | 0.00 0.00 | -1.31 -1.31", "O5 | 0.73 1.96 -2.04 | 0.00 -0.01 0.00 | 0.00 0.00 | -1.29 -1.29", "O6 | 2.47 2.39 1.40 | 0.00 -0.03 -0.01 | 0.00 0.00 | -1.35 -1.35", "O7 | 2.41 -0.17 -1.40 | -0.01 0.00 0.01 | 0.00 0.00 | -1.37 -1.37", "O8 | -2.31 -2.89 -1.31 | -0.01 -0.01 -0.01 | 0.00 0.00 | -1.39 -1.39", "O9 | -0.70 -0.61 2.29 | 0.00 0.01 0.01 | 0.01 0.00 | -1.34 -1.35", "O10 | 0.71 -2.35 0.63 | -0.24 -0.01 -0.05 | 0.42 0.00 | -1.09 -1.34", "O11 | -2.71 -2.94 1.49 | -0.04 -0.01 0.01 | 0.00 0.00 | -1.39 -1.39", "O12 | -2.62 -0.17 -1.48 | -0.04 0.03 -0.03 | 0.01 0.00 | -1.39 -1.40", "Hf1 | 0.93 -1.71 2.60 | 0.02 -0.04 -0.13 | 0.00 0.00 | 2.74 2.74", "Hf2 | 1.41 -4.01 -0.33 | 0.00 0.11 0.11 | 0.00 0.00 | 2.77 2.77", "O13 | 1.64 -0.21 3.84 | 0.00 -0.02 -0.03 | 0.00 0.00 | -1.40 -1.41", "O14 | 2.56 -2.70 1.52 | 0.08 -0.11 -0.04 | 0.46 0.00 | -1.09 -1.40", "Hf3 | 3.17 -4.34 2.88 | 0.01 0.04 -0.03 | 0.01 0.00 | 2.77 2.77", "O15 | 2.47 -5.43 -1.44 | 0.00 0.01 0.02 | 0.00 0.00 | -1.41 -1.41"]}, "curves_in_HSE06": {"columns": "x | Q in u½Å | the cell's energy in eV above its own minimum, of La_Hf–W_Hf(+2) | of La_Hf–W_Hf(+1). Brackets mark a point that the curve leaves out, as one charge's electrons are changing their state there or before it, and a dash one that wasn't obtained.", "points": ["-1.43 | -5.43 | 2.618 | (7.295)", "-1.08 | -4.09 | 1.418 | (5.684)", "-0.73 | -2.77 | 0.618 | 4.005", "-0.38 | -1.44 | 0.159 | 2.516", "0.00 | 0.00 | 0.000 | 1.304", "0.25 | 0.95 | 0.063 | 0.728", "0.50 | 1.90 | 0.236 | 0.322", "0.75 | 2.85 | 0.490 | 0.080", "1.00 | 3.80 | (0.689) | 0.000", "1.33 | 5.06 | (0.822) | 0.140", "2.04 | 7.74 | (2.041) | 1.405", "2.40 | 9.14 | (3.216) | 2.607"]}, "host_crystal": {"primitive_cell_Å": ["5.1136 0.0000 -0.0068", "0.0000 5.1816 0.0000", "-0.8647 0.0000 5.2237"], "supercell_matrix": [[-1, 2, -1], [1, 2, 1], [2, -1, -1]], "nearest_image_Å": 12.4, "means_over_directions_in_r²SCAN": {"optical_permittivity": 4.55, "static_permittivity": 17.6, "mean_longitudinal_optical_phonon_meV": 83}, "masses_of_one_band_and_valley_in_HSE06": {"electron": {"density_of_states": 1.6, "harmonic_mean": 1.3}, "hole": {"density_of_states": 3.1, "harmonic_mean": 2.7}}}, "notes_on_the_results": {"notes_with_values_in_HSE06_unless_they_name_another_method": ["This La_Hf–W_Hf(+1) lies 0.06 eV above the lowest that was found at that charge, and so is metastable. The level between the two charges' lowest states is at 0.42 eV from the valence band's edge.", "In r²SCAN the level lies outside the gap, so one of the two charges would give up its carrier to a band.", "With no defect, this host traps two holes in HSE06 as an O–O bond, and this level is little deeper than that, if at all. "]}, "run_times": ["HSE06 relaxation and search for lower electronic states in our DFT code, 4 runs (144 atoms): 30 to 97 s each on one H100.", "HSE06 in our DFT code: both charges' relaxations, the points of both curves, and the searches for lower electronic states (144 atoms): 277 s on one H100.", "HSE06 relaxation of the perfect supercell, and band edges in the primitive cell, in our DFT code (144 atoms): 19 s on one H200.", "HSE06 electron–phonon couplings with the band edges in our DFT code (144 atoms): 114 s on one H100.", "DD-r²SCAN in our DFT code: both charges' relaxations, the points of both curves, and the searches for lower electronic states (144 atoms): 382 s on one H100.", "DD-r²SCAN relaxation of the perfect supercell, and band edges in the primitive cell, in our DFT code (144 atoms): 17 s on one H200.", "HISS in our DFT code: both charges' relaxations, the points of both curves, and the searches for lower electronic states (144 atoms): 300 s on one H100.", "HISS relaxation of the perfect supercell, and band edges in the primitive cell, in our DFT code (144 atoms): 49 s on one H200.", "r²SCAN in our DFT code: both charges' relaxations, the points of both curves, and the searches for lower electronic states (144 atoms): 1,343 s on 32 vCPUs (Intel Xeon 6975P-C).", "r²SCAN relaxation of the perfect supercell, and band edges in the primitive cell, in our DFT code (144 atoms): 20 s on 32 vCPUs (AMD EPYC)."]}